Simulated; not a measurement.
{"formula": "Ba2Pd6InBi", "space_group": "C2/m", "property": "electric field gradients and quadrupole couplings", "method": {"name": "r²SCAN", "program": "our DFT code", "known_error": "In our tests on 74 crystals, 83 quadrupole couplings of various elements lay typically 10% from the measured ones, and within 25% four times in five, though small ones can be far off."}, "notes": ["The gradients are for atoms at rest. Vzz is the tensor's principal value of largest size. A coupling is the size of eQVzz/h, for the isotope's tabulated quadrupole moment Q (Stone, IAEA, INDC(NDS)-0833, 2021, and for Bi arXiv:2503.19488). A site's number counts its element's sites in the structure's order. The gradients are calculated with harder PAW data than usual, which can change the gradients at elements other than Bi by about a tenth.", "Spin–orbit coupling is left out, which can move the gradients at and beside In and Bi. In our tests it moved some heavy elements' by next to nothing, and Bi's in Bi₂Se₃ by over half."], "caution": "Some of these results are doubtful; see the notes after them.", "structure": {"cell": {"a": 13.02, "b": 5.723, "c": 9.044, "beta": 133.28}, "sites": [["Ba", "4i", 0.2537, 0, 0.7123], ["Pd", "4i", 0.2468, 0, 0.0958], ["Pd", "8j", 0.0231, 0.2437, 0.7729], ["In", "2a", 0, 0, 0], ["Bi", "2d", 0, 0.5, 0.5]], "relaxed_in": "r²SCAN", "starting_structure": "a calculated one from the Alexandria database"}, "values": {"sites": {"Ba": {"Vzz_1e21_V_per_m2": 1.93, "asymmetry": 0.1, "isotope": "137Ba", "quadrupole_coupling_size_MHz": 11.0, "highest_NQR_line_MHz": 5.51}, "Pd1": {"Vzz_1e21_V_per_m2": -7.18, "asymmetry": 0.31, "isotope": "105Pd", "quadrupole_coupling_size_MHz": 115, "highest_NQR_line_MHz": 33.8}, "Pd2": {"Vzz_1e21_V_per_m2": -8.02, "asymmetry": 0.37, "isotope": "105Pd", "quadrupole_coupling_size_MHz": 128, "highest_NQR_line_MHz": 37.4}, "In": {"Vzz_1e21_V_per_m2": -25.7, "asymmetry": 0.09, "isotope": "115In", "quadrupole_coupling_size_MHz": 479, "highest_NQR_line_MHz": 79.8}, "Bi": {"Vzz_1e21_V_per_m2": 12.3, "asymmetry": 0.37, "Vzz_axis": "at 79° to its shortest bond (to Pd)", "isotope": "209Bi", "quadrupole_coupling_size_MHz": 126, "highest_NQR_line_MHz": 20.7}}}, "ground_state": {"method": "r²SCAN", "program": "our DFT code", "energy_above_hull_meV_per_atom": 93, "magnetic_order": "none"}, "notes_on_the_results": {"notes": ["By Löwdin's projections, Bi's p orbital along the axis of Vzz holds 1.16 electrons, and the two across it 1.17 each on average. These counts move charge from anions to cations, so they compare only between sites with like neighbours, and to about 0.03 electron. In our tests an imbalance of under 0.2 electron followed the gradient poorly.", "The gradient at Pd1 and Pd2 is what is left of large parts that cancel. In our repeats of gradients over 0.3 × 10²¹ V/m² that passed our other checks, our DFT code's and VASP's sizes differed by over a quarter at 3 of 36 sites of Pd and 12 of 55 of Pt.", "At Ba, Pd1, Pd2 and In, a coarser mesh of k-points may change the gradient by up to a quarter, or by 0.04 × 10²¹ V/m² where it is small."]}, "run_times": {"this_property": ["Our DFT code, r²SCAN single point with electric field gradients, 2 runs (10 atoms, 800 eV cutoff): 95 s (768 k-points) and 4.3 min (1,792 k-points) on 16 vCPUs (Intel Xeon).", "Our DFT code, r²SCAN single point (10 atoms, 360 k-points): 33 s on 16 vCPUs (Intel Xeon).", "Together these used 1.7 vCPU-hours."]}}